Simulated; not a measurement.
{"formula": "WSCl4", "space_group": "P-1", "property": "effective masses", "method": {"name": "r²SCAN+U+rVV10 without spin–orbit coupling or phonons, as the bare bands' conductivity masses, averaged over each edge's carriers at 300 K", "program": "The DFT code and BoltzTraP2 26.3.1", "known_error": "We have no test on crystals of molecules or on bands as narrow as its electrons' and holes', whose masses depend strongly on the functional and the U, and whose real carriers often hop as small polarons."}, "notes": ["A carrier's mass is the harmonic mean over directions.", "The distance to the next band is the least at one k-point, among the states within 0.1 eV of the edge.", "Spin–orbit coupling on its heavy atoms can change the masses markedly.", "Coordinates of k are in the reciprocal axes of the conventional cell.", "The remaining notes are on the crystal's structure and ground state.", "In our tests on five chlorides and bromides, the gap in r²SCAN with a U was up to 1.5 eV too narrow."], "caution": "Some of these results are doubtful; see the notes after them.", "values": {"electron_mass_mₑ": 5.6, "electron_masses_by_direction_mₑ": {"at 12° from c": 3.3, "at 11° from [1−10]": 5.8, "at 16° from [11−1]": 17}, "electron_density_of_states_mass_mₑ": 6.1, "effective_density_of_conduction_states_at_300_K_per_cm3": 3.8e+20, "conduction_bottom_at": "zone-boundary point k = (0.5, 0, 0)", "distance_to_the_next_conduction_band_eV": 0.11, "hole_mass_mₑ": 4.9, "hole_masses_by_direction_mₑ": {"at 19° from the normal to the bc plane": 2.8, "at 19° from c": 6.4, "at 11° from b": 11}, "hole_density_of_states_mass_mₑ": 8.5, "effective_density_of_valence_states_at_300_K_per_cm3": 6.2e+20, "valence_top_at": "near k = (0.5, 0.33, 0.2)", "distance_to_the_next_valence_band_eV": 0.0}, "structure": {"cell": {"a": 6.046, "b": 6.883, "c": 8.181, "alpha": 75.89, "beta": 68.71, "gamma": 86.11}, "sites": [["W", "2i", 0.1393, 0.2599, 0.2819], ["S", "2i", 0.3118, 0.5376, 0.203], ["Cl", "2i", 0.0792, 0.2338, 0.0277], ["Cl", "2i", 0.1208, 0.1565, 0.5819], ["Cl", "2i", 0.2511, 0.655, 0.6042], ["Cl", "2i", 0.4514, 0.0488, 0.2136]], "relaxed_in": "r²SCAN+U+rVV10 (U = 3 eV on W)", "starting_structure": "a calculated one from the Materials Project"}, "ground_state": {"method": "r²SCAN+U+rVV10", "program": "dft", "energy_above_hull_meV_per_atom": 42, "magnetic_order": "none"}, "notes_on_the_results": {"notes": ["HSE06 puts the valence top at zone-boundary point k = (0.5, 0, 0), so the holes' masses may differ from these."]}, "run_times": {"this_property": ["r²SCAN+U+rVV10 single point with band energies, 6 runs (12 atoms, 144 k-points): from 11 s (bands at 306 k-points) to 31 s (bands at 320 k-points) on 16 vCPUs, summing to 1.9 min.", "BoltzTraP2, band interpolation and Boltzmann transport (12 atoms, 9 bands, 632 irreducible k-points): 10 s on 4 vCPUs (AMD EPYC).", "Together these used 30 vCPU-minutes."]}}